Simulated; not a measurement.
{"formula": "CaNbF6", "space_group": "C2", "property": "relaxed structure and formation energy", "method": {"name": "r²SCAN", "program": "dft", "known_error": "On oxides and halides in our tests, it missed measured formation enthalpies by 0.07 eV per atom and volumes by 1% on average. Its competing phases and elements may have used any of our builds. Put on one zero, their energies agreed within 0.13 meV per atom in nine of ten, but about one magnetic run in fifty ended in another state."}, "notes": ["A learned potential took the relaxation's first steps, and DFT finished it. No distortion of lower symmetry was looked for, except any that an order of spins or orbitals brings, so the crystal may be unstable against one.", "The hull is built from a list of measured and predicted phases of these elements, in the same method. Most of those were relaxed by a learned potential and then loosely by DFT, which in a few left the potential's cell as it was.", "In our tests the cohesive energies of 22 transition metals missed by 0.4 eV per atom on average, and a compound carries its elements' errors in proportion.", "A label such as F1 counts that element's sites, in the structure's order.", "The formation energy is relative to fcc Ca, bcc Nb and F₂ molecules.", "r²SCAN can choose the wrong magnetic order, or give one to a crystal that really has none."], "caution": "Some of these results are doubtful; see the notes after them.", "values": {"formation_energy_eV_per_atom": -3.616, "energy_above_hull_meV_per_atom": 35, "cohesive_energy_eV_per_atom": 5.34, "band_gap_eV": 0.8, "gap_is_direct": false, "least_direct_gap_eV": 0.83, "density_g_per_cm3": 3.3, "volume_Å3_per_atom": 15.54, "magnetic_order": "ferromagnetic", "kind_of_order_is_decided_in_this_method": false, "net_moment_μB_per_formula_unit": 1.0, "dimensions_of_bonding": 3, "is_polar": true, "nearest_neighbours_Å": {"Nb–F": 1.98, "Ca–F": 2.26}, "neighbours": {"Ca": "6 F (4 at 2.26 and 2 at 2.27 Å) [CaF₆ octahedron, angles 85 to 103°]", "Nb": "6 F (4 at 1.98 and 2 at 2.00 Å) [NbF₆ octahedron, angles 83 to 100°]", "F1": "1 Nb at 1.98 Å and 1 Ca at 2.26 Å", "F2": "1 Nb at 2.00 Å and 1 Ca at 2.26 Å", "F3": "1 Nb at 1.98 Å and 1 Ca at 2.27 Å"}, "shortest_distances_of_other_pairs_Å": {"Ca–Nb": 3.95}, "lowest_mixture_of_other_formulas": [{"formula": "CaNbF7", "space_group": "Pmmn", "share_of_atoms": 0.675, "formation_energy_eV_per_atom": -3.682, "structure_is_from": "our own calculations"}, {"formula": "Nb2F5", "space_group": "Im-3m", "share_of_atoms": 0.175, "formation_energy_eV_per_atom": -3.022, "structure_is_from": "the Materials Project"}, {"formula": "CaF2", "space_group": "Fm-3m", "share_of_atoms": 0.15, "formation_energy_eV_per_atom": -4.245, "structure_is_from": "the Materials Project"}], "energy_above_that_mixture_meV_per_atom": 35}, "structure": {"cell": {"a": 5.066, "b": 9.508, "c": 5.163, "beta": 90.76}, "sites": [["Ca", "2a", 0, 0, 0], ["Nb", "2b", 0, 0.3267, 0.5], ["F", "4c", 0.1264, 0.175, 0.7331], ["F", "4c", 0.1495, 0.477, 0.7285], ["F", "4c", 0.195, 0.8426, 0.734]], "relaxed_in": "r²SCAN", "before_relaxation": {"source": "a calculated one from the Alexandria database", "space_group": "P312", "cell": {"a": 5.364, "c": 5.227}, "sites": [["Ca", "1a", 0, 0, 0], ["Nb", "1d", "1/3", "2/3", 0.5], ["F", "6l", 0.0439, 0.3584, 0.2665]]}}, "notes_on_the_results": {"notes": ["The crystal's relaxation began in space group P312 with 8 atoms in the primitive cell, and didn't keep that symmetry.", "Through its 6 F, Ca shares corners with 6 Nb. Through its 6 F, Nb shares corners with 6 Ca.", "Another structure of this formula, one built by analogy with a form of CaVF₆, in space group R-3, lies 6 meV per atom below the crystal. That structure has a formation energy of −3.622 eV per atom and 18.9 Å³ per atom, and is listed with 8 atoms in its primitive cell. On its own mesh of k-points, that structure's gap is 0.7 eV in r²SCAN (a full calculation may find another magnetic order, and a gap that differs by about 1 eV).", "The magnetic order is undecided, since the lowest states are too close to rank with confidence.", "The gap depends on the order: in r²SCAN and on the same k-points, another state, with opposed spins and no net moment, has a gap that is 0.08 eV wider.", "The band gap is indirect, from Γ to a point near k = (0.43, 0, 0). Both edges of the gap belong to the majority spin. The least direct gap within one spin lies at Γ. Here k is in the reciprocal axes of the conventional cell.", "Without a U, the gap in r²SCAN of a compound with moments on an open d shell can be several times too narrow."]}, "run_times": {"relaxation_and_ground_state": ["The learned potential PET-MAD, first guess at the structure, which DFT may not use (8 atoms): 19 s on 4 vCPUs (AMD EPYC).", "r²SCAN single point, 7 runs (spin-polarised): from 14 s (8 atoms, 150 k-points, light settings) to 33 s (8 atoms, 384 k-points, light settings) on 4 vCPUs (AMD EPYC), summing to 2.8 min.", "r²SCAN single point (8 atoms, 10×10×10 k-mesh, spin-polarised): 21 s on 16 vCPUs (AMD EPYC).", "r²SCAN relaxation (8 atoms, 7×7×7 k-mesh, spin-polarised, 7 steps): 47 s on 16 vCPUs (AMD EPYC).", "r²SCAN single point, 4 runs (8 atoms): from 8 s (7×7×7 k-mesh, light settings) to 28 s (300 k-points, spin-polarised) on 4 vCPUs (AMD EPYC), summing to 70 s.", "r²SCAN single point, 11 runs (spin-polarised): from 15 s (8 atoms, 320 k-points) to 66 s (32 atoms, 96 k-points, light settings) on 16 vCPUs (AMD EPYC), summing to 6.2 min.", "r²SCAN relaxation, 6 runs (spin-polarised): from 23 s (8 atoms, 144 k-points, 10 steps) to 99 s (32 atoms, 45 k-points, 12 steps) on 16 vCPUs (AMD EPYC), summing to 5.1 min.", "r²SCAN single point with band energies, 2 runs (8 atoms, 320 k-points, spin-polarised): 15 s (bands at 31 k-points) and 27 s (bands at 296 k-points) on 16 vCPUs (AMD EPYC).", "Together these used 3.8 vCPU-hours."]}}